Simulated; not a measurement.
{"formula": "RbK2PaI8", "space_group": "P2/m", "property": "orbital make-up of the electronic states", "method": {"name": "r²SCAN+rVV10, with Löwdin's projections of the states", "program": "our DFT code", "known_error": "In our tests on 61 crystals, our DFT code and VASP agreed within 0.05 eV on a centre and 1 point on a share nine times in ten, but another choice of orbitals often changes a share by 10 to 60% of itself, and typically moves a centre by 0.1 eV, or by 0.3 for an early metal's d and 0.7 for a metal's p."}, "notes": ["Our DFT code projects the states on free atoms' orbitals, made orthogonal by Löwdin's method, and our own script averages over energy, so counts and shares are approximate.", "A shell's centre is the mean energy of the middle 80% of its filled states, over all its element's atoms, and its marks are the means around their 10% and 90% points. Its count includes its share of the bonds, so a formally empty shell has one too.", "Energies are from the valence-band top, and states are counted down to −12 eV, or −17 for Rb 4p, K 3p, Pa 6d and I 5p. A shell may have gaps between its marks, so its centre is a mean and needn't be a level. Weight in a distant band can pull a mark far out, and the centre too.", "In reality the 5f states of Pa are much changed by spin–orbit coupling and by correlation, which are left out, so their figures are only a rough guide.", "The shares of the highest filled and the lowest empty state are means over any states that are degenerate with them. Those within 0.3 eV can differ, since a flatter band nearby can outweigh that state.", "The rest of the states lies in shells that aren't named, such as most elements' outer s, or in no orbital, as between the atoms. Most metals' empty p shells aren't projected on, so their neighbours' counts and shares take in part of that weight.", "The d shell of Pa is wide enough to take in part of the neighbours' states, so its weight in the filled states can be too high.", "These states are calculated without spin–orbit coupling, which would split I 5p and Rb 4p, and could mix or swap the make-up of the band edges.", "The remaining notes are on the crystal's structure and ground state.", "Few compounds of Pa have been made, so a missing competing phase is likelier than usual.", "The ground state's two gaps alone don't show whether spin–orbit coupling has inverted the bands.", "Where empty 5f levels set the gap, that in r²SCAN+rVV10 can be far narrower than a hybrid functional's, and we haven't tested it against measurement.", "With spin–orbit coupling a gap in r²SCAN+rVV10 is usually too narrow, unless the bands are inverted, so it needn't be nearer the real one than the gap without."], "structure": {"cell": {"a": 7.004, "b": 10.48, "c": 8.095, "beta": 109.69}, "sites": [["Rb", "1a", 0, 0, 0], ["K", "2k", 0, 0.2256, 0.5], ["Pa", "1b", 0, 0.5, 0], ["I", "2m", 0.3183, 0, 0.7266], ["I", "2n", 0.2291, 0.5, 0.7545], ["I", "4o", 0.2713, 0.3003, 0.2113]], "relaxed_in": "r²SCAN+rVV10", "starting_structure": "a calculated one from the Alexandria database"}, "values": {"filled_shells": {"Rb 4p": {"electrons_per_atom": 6.0, "centre_eV": -10.56, "lower_mark_eV": -10.8, "upper_mark_eV": -10.3}, "K 3p": {"electrons_per_atom": 6.0, "centre_eV": -13.34, "lower_mark_eV": -13.4, "upper_mark_eV": -13.1}, "Pa 6d": {"electrons_per_atom": 2.8, "centre_eV": null, "lower_mark_eV": null, "upper_mark_eV": -2.6}, "Pa 5f": {"electrons_per_atom": 1.7, "centre_eV": -2.06, "lower_mark_eV": -2.5, "upper_mark_eV": -1.2}, "I 5p": {"electrons_per_atom": 5.3, "centre_eV": -2.0, "lower_mark_eV": -3.5, "upper_mark_eV": -0.5}}, "shares_within_0.3_eV_of_the_valence_band_top_percent": {"I 5p": 97, "the rest": 2}, "shares_within_0.3_eV_of_the_conduction_band_bottom_percent": {"Pa 5f": 93, "I 5p": 6, "the rest": 1}, "shares_of_the_highest_filled_state_percent": {"I 5p": 98, "the rest": 1}, "shares_of_the_lowest_empty_state_percent": {"Pa 5f": 100}}, "ground_state": {"method": "r²SCAN+rVV10", "program": "our DFT code", "energy_above_hull_meV_per_atom": 66, "magnetic_order": "none"}, "notes_on_the_results": {"notes": ["Part of Pa 6d lies far down, among the s bands, which pull its lower mark down to −12.7 eV, and can pull its centre too, which comes out at −4.36 eV, so neither is given as a value.", "The highest energy at which Rb 4p holds most of the states is −10.30 eV, and the next band begins 6.30 eV above that. The highest energy at which K 3p holds most of the states is −13.25 eV, and the next band begins 0.20 eV above that.", "The remaining notes are on the crystal's structure and ground state.", "The crystal's relaxation began in space group P-1 with 12 atoms in the primitive cell, and ended within 0.03 Å of the higher symmetry of space group P2/m."]}, "run_times": {"this_property": ["Our DFT code, r²SCAN+rVV10 single point with density of states (12 atoms, 60 k-points, 432-point k-mesh for the density of states): 2.7 min on 16 vCPUs (Intel Xeon)."]}}